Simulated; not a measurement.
{"formula": "CaWO4", "space_group": "I4_1/a", "property": "infrared spectrum", "method": {"name": "r²SCAN, from the harmonic vibrations at Γ and the Born charges", "program": "dft", "known_error": "In our tests of r²SCAN on 200 measured infrared and Raman lines of 41 crystals, half of the frequencies were within 1.6% and nine in ten within 7%, soft ones worst, but no intensity was compared with a measurement."}, "notes": ["By symmetry, the optical modes are 3Ag + 5Bg + 5Eg, seen in Raman spectra alone; 4Au + 4Eu, seen in infrared spectra alone; and 3Bu, seen in neither.", "The lines are at their harmonic, transverse frequencies. Stability away from Γ wasn't calculated. Only some are described one by one, mostly the strongest. Intensities are areas, averaged over directions and for a mole of the formula as it's written. A relative one has the largest as 100, and is null where symmetry forbids the line. Brackets give the direction of the field that is absorbed. Only the main shares of the kinetic energy are given. A line with no motion named may still stretch bonds.", "The values leave out spin–orbit coupling.", "The remaining notes are on the crystal's structure and ground state.", "In a wide-gap oxide of Ti, V, Nb, Ta, Mo or W, the gap in r²SCAN is typically 0 to 15% below the measured edge of absorption, by our tests."], "structure": {"origin_choice": 2, "cell": {"a": 5.241, "c": 11.345}, "sites": [["Ca", "4a", 0, 0.25, 0.125], ["W", "4b", 0, 0.25, 0.625], ["O", "16f", 0.1539, 0.0086, 0.7109]], "relaxed_in": "r²SCAN", "starting_structure": "a measured one from the Crystallography Open Database"}, "values": {"infrared_active_lines": 8, "strongest_line_cm-1": 793, "its_intensity_km_per_mol": 1838, "total_intensity_km_per_mol": 4110, "highest_polar_longitudinal_frequency_cm-1": 903, "lines": [{"frequency_cm-1": 85, "symmetry": "Bg", "relative_intensity": null, "raman_active": true, "kinetic_energy": "W 84%", "motion": "shifts WO₄ groups"}, {"frequency_cm-1": 145, "symmetry": "Eu (⊥ c)", "relative_intensity": 4, "raman_active": false, "kinetic_energy": "O 95%", "motion": "turns WO₄ groups"}, {"frequency_cm-1": 201, "symmetry": "Eu (⊥ c)", "relative_intensity": 27, "raman_active": false, "kinetic_energy": "Ca 83%"}, {"frequency_cm-1": 240, "symmetry": "Au (∥ c)", "relative_intensity": 20, "raman_active": false, "kinetic_energy": "O 75%, Ca 23%", "motion": "bends WO₄ groups"}, {"frequency_cm-1": 307, "symmetry": "Eu (⊥ c)", "relative_intensity": 18, "raman_active": false, "kinetic_energy": "O 90%", "motion": "bends WO₄ groups"}, {"frequency_cm-1": 436, "symmetry": "Au (∥ c)", "relative_intensity": 4, "raman_active": false, "kinetic_energy": "O 97%", "motion": "bends WO₄ groups"}, {"frequency_cm-1": 784, "symmetry": "Au (∥ c)", "relative_intensity": 50, "raman_active": false, "kinetic_energy": "O 90%", "motion": "stretches W–O antisymmetrically"}, {"frequency_cm-1": 793, "symmetry": "Eu (⊥ c)", "relative_intensity": 100, "raman_active": false, "kinetic_energy": "O 87%", "motion": "stretches W–O antisymmetrically"}, {"frequency_cm-1": 925, "symmetry": "Bu", "relative_intensity": null, "raman_active": false, "kinetic_energy": "O 100%", "motion": "stretches W–O symmetrically"}], "all_absorbing_lines_cm-1": [145, 176, 201, 240, 307, 436, 784, 793], "their_relative_intensities": [4, 1, 27, 20, 18, 4, 50, 100]}, "measured": ["The measured highest Raman-active phonon that isn't an LO mode is 910 cm⁻¹, by Raman scattering, on a single crystal (Frank et al., Crystals, 2019).", "A measured frequency includes anharmonicity, which a harmonic one leaves out, and a mode that the measurement doesn't see can lie higher."], "ground_state": {"method": "r²SCAN", "program": "dft", "energy_above_hull_meV_per_atom": 0, "magnetic_order": "none"}, "notes_on_the_results": {"notes": ["The measured lines, matched by symmetry and order, are as quoted by Manjón et al. (arXiv:cond-mat/0605647).", "The Born charges, as means over directions and each element's atoms, are 2.81 for Ca, 4.60 for W and −1.85 for O.", "The remaining notes are on the crystal's structure and ground state.", "An estimate puts this formula's other structure higher. It rests on a stored DFT result in the DFT code's r²SCAN+rVV10, shifted by a fit to the scale of the DFT code's r²SCAN. Only the shift depends on a structure that a learned potential relaxed."]}, "run_times": {"this_property": ["r²SCAN DFPT Γ-point phonons, permittivity and Born charges with their ground state (12 atoms, 75 k-points): 3.7 min on 16 vCPUs (Intel Xeon)."]}}